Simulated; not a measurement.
{"formula": "Sr2Ir12Si7", "space_group": "P-3", "property": "electric field gradients and quadrupole couplings", "method": {"name": "r²SCAN", "program": "dft", "known_error": "These runs use's own PAW data, which differ from the ground state's."}, "notes": ["The gradients are for atoms at rest. Vzz is the tensor's principal value of largest size. A coupling is the size of eQVzz/h, for the isotope's tabulated quadrupole moment Q (Stone, IAEA, INDC(NDS)-0833, 2021). A site's number counts its element's sites in the structure's order.", "Spin–orbit coupling is left out, which can move the gradients at and beside Ir. In our tests it moved some heavy elements' by next to nothing, and Bi's in Bi₂Se₃ by over half."], "caution": "Some of these results are doubtful; see the notes after them.", "structure": {"cell": {"a": 9.754, "c": 3.907}, "sites": [["Sr", "2d", "1/3", "2/3", 0.2489], ["Ir", "6g", 0.0564, 0.4381, 0.7487], ["Ir", "6g", 0.1144, 0.2571, 0.2468], ["Si", "1a", 0, 0, 0], ["Si", "6g", 0.1111, 0.7095, 0.7491]], "relaxed_in": "r²SCAN", "starting_structure": "a guess, made by putting other elements into another crystal's structure, and relaxing or resizing it with learned potentials"}, "values": {"sites": {"Sr": {"Vzz_1e21_V_per_m2": -1.4, "asymmetry": 0.0, "isotope": "87Sr", "quadrupole_coupling_size_MHz": 10.3, "highest_NQR_line_MHz": 1.72}, "Ir1": {"Vzz_1e21_V_per_m2": -15.2, "asymmetry": 0.38, "Vzz_axis": "at right angles to c (towards a neighbouring Si)", "isotope": "191Ir", "quadrupole_coupling_size_MHz": 301, "highest_NQR_line_MHz": 154}, "Ir2": {"Vzz_1e21_V_per_m2": 8.73, "asymmetry": 0.76, "Vzz_axis": "at 52° to its shortest bond (to Si)", "isotope": "191Ir", "quadrupole_coupling_size_MHz": 172, "highest_NQR_line_MHz": 94.1}, "Si1": {"Vzz_1e21_V_per_m2": 5.47, "asymmetry": 0.0}, "Si2": {"Vzz_1e21_V_per_m2": -1.49, "asymmetry": 0.9}}}, "ground_state": {"method": "r²SCAN", "program": "dft", "energy_above_hull_meV_per_atom": 0, "magnetic_order": "none"}, "notes_on_the_results": {"notes": ["By Löwdin's projections in the DFT code, Ir1's d orbitals hold 8.08 electrons, and dxy + dx²−y² − (dxz + dyz)/2 − dz² is +0.05, with z along the axis of Vzz; Ir2's d orbitals hold 8.08 electrons, and dxy + dx²−y² − (dxz + dyz)/2 − dz² is −0.08, with z along the axis of Vzz. These counts move charge from anions to cations, so they compare only between sites with like neighbours, and to about 0.03 electron. A positive imbalance makes Vzz more positive, but uneven p orbitals, which aren't counted, often outweigh it.", "The gradient at Ir1 and Ir2 is less sure than the known error says.", "At Sr, Si1 and Si2, a coarser mesh of k-points may change the gradient by up to a quarter, or by 0.04 × 10²¹ V/m² where it is small.", "Where the asymmetry is near 1, Vzz's sign and axis say little.", "The remaining notes are on the crystal's structure and ground state.", "Learned potentials relaxed some other structures of this formula and put them higher, and DFT didn't calculate them, so one may still be lower."]}, "run_times": {"this_property": ["r²SCAN single point with electric field gradients (21 atoms, 648 k-points): 60 s on 16 vCPUs (Intel Xeon).", "r²SCAN single point with electric field gradients on a coarser k-mesh as a check (21 atoms, 325 k-points): 44 s on 4 vCPUs (Intel Xeon).", "r²SCAN single point (21 atoms, 325 k-points): 11 s on 16 vCPUs (AMD EPYC).", "Together these used 22 vCPU-minutes."]}}